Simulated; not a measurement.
{"material": "amorphous SiO₂/largely crystalline HfO₂ with an oxide layer of 75% Dy and 25% Sc", "family": "dipole layers between amorphous silica and largely crystalline hafnia", "design": {"dopant": "Sc", "codopant": "Dy", "share": 75}, "added_cations_1e14_per_cm2": {"Dy": 5.44, "Sc": 1.81}, "method": "Learned potentials made this structure. NEP89 quenched the two films, and PET-MAD relaxed them, and then, with every mass set to 25 u, melted the middle of the stack at 5000 K, held it at 3200 K for 4.5 ps, cooled it to 1400 K in 9 ps and then to 100 K, and relaxed it. r²SCAN in our DFT code at 500 eV (PAW, Γ point, dipole correction) then relaxed it for up to 12 steps, towards 0.12 eV/Å. Atoms tagged 0 stayed where the potentials put them, and those tagged 2 moved as one body. The undoped stacks' and crystalline oxides' values were calculated beforehand in our DFT code, with the same PAW files. A threshold shift is the vacuum step of a blank, which is the same stack with a layer of HfO₂, less this stack's. The learned potential is poor for open 4f shells, so it melted Y in place of Dy, and only the DFT relaxation tells the two apart. There Dy is trivalent, with its 4f electrons held in the core, so their levels are left out of the gap.", "check_against_measurements": "This method missed its check: for six elements, differences between mean shifts were 0.32 V off, where 0.25 was allowed and predicting no change gives 0.44. That supports a large change's direction, and not its size. The other quantities are unchecked. Measured with Dy alone, in other stacks: about −0.25 V from a 1 nm cap, of which an unknown share reached the interface (Van Elshocht et al., Journal of Vacuum Science and Technology B 27, 209, 2009). Measured with Sc alone, in other stacks: −0.05 V for a whole film of its oxide, with fixed charge taken out (Adachi et al., ECS Transactions 11(4), 157, 2007).", "limits": "There is no silicon channel, gate metal or fixed charge, and the layer was put at the interface by hand. The potentials have no explicit long-range electrostatics. PET-MAD's energies favour large dipoles more than r²SCAN's do, so it probably exaggerates differences between layers. The slab's free faces can set its gap. The melt's height is fixed by an assumed volume for each oxide, which the added thickness mostly repeats.", "note": "This is one small glass. Its step scatters from glass to glass by 0.6 to 1.2 V, depending on the layer, so only the mean of many is a prediction. A state's shares are as our DFT code divides it among the atoms, and another division would give other shares.", "caution": "Some of these results are doubtful; see the notes after them.", "zero_of_the_shifts": "The blank only adds HfO₂ to HfO₂, which should shift nothing, yet its vacuum step lies 0.26 ± 0.05 V from that of the stack with no layer, for an unknown cause. So the zero of these shifts is unsure by about that much, and those from the blank were mostly more negative than the measured ones.", "threshold_shift_of_all_cells_V": {"mean": -0.432, "standard_error": 0.078, "cells": 127, "mean_from_the_stack_with_no_layer": -0.169}, "r2SCAN": {"vacuum_step_hafnia_less_silica_eV": -1.521, "slab_gap_eV": 4.046, "highest_filled_state_shares": {"O": 0.95, "Si": 0.02, "Hf": 0.01, "Dy": 0.02, "Sc": 0.0}, "lowest_empty_state_shares": {"O": 0.49, "Si": 0.01, "Hf": 0.46, "Dy": 0.02, "Sc": 0.02}, "threshold_shift_V": -0.068, "largest_force_left_eV_per_angstrom": 0.107, "dopants": {"Dy": {"effective_coordination_number": 4.92, "oxygen_bond_angstrom": 2.241, "share_of_its_oxygens_on_Si": 0.64, "share_of_its_oxygens_on_Hf": 0.4}, "Sc": {"effective_coordination_number": 5.01, "oxygen_bond_angstrom": 2.092, "share_of_its_oxygens_on_Si": 0.45, "share_of_its_oxygens_on_Hf": 0.55}}, "Si_O_Si_bridges": 39, "oxygens_on_one_Si": 17, "O_O_bonds": 0}, "structure_from_the_learned_potentials": {"cell_angstrom": [10.5, 10.5, 29.0], "elements": "O Si O O Si O O O O O O O Si Si O O Si Si O O Si O O O O O O Si Si O Si Si O Si Si Si O Si O O O Si Si O O O O O Si Si O O Si Si O O O O O O Si O O O O Si O O O O Si O O O O Hf O O Hf O O O O O O O Hf O O O O O O Hf O O O O Hf O O O Hf Hf O O Hf Hf O O O O O O O O Hf O Hf O Hf Hf O Hf O Hf O Hf O Hf Hf O Hf O O Hf O Hf Hf O O Hf O Hf Dy O Dy O O O O O Sc O O O Dy O Dy Dy Dy O Sc O", "tags": "11101010001001110000010010011111101100010101111100010010000101001011001012222211221111222121212211221211112221111112122212222121211121212221121111111111111111111111", "positions_angstrom": [[10.295, 3.898, 9.696], [1.9, 6.525, 10.987], [10.175, 1.394, 10.725], [10.174, 3.996, 5.165], [7.258, 0.209, 13.105], [6.128, 1.006, 5.642], [5.731, 1.493, 10.19], [4.032, 7.667, 8.266], [0.287, 7.834, 7.48], [8.171, 8.088, 7.83], [2.427, 1.971, 14.25], [9.475, 1.37, 5.556], [5.433, 10.312, 6.537], [3.599, 4.396, 9.482], [9.54, 9.256, 9.827], [8.13, 0.096, 11.71], [9.619, 8.668, 8.23], [2.504, 10.096, 6.798], [2.319, 4.42, 5.543], [2.261, 8.677, 5.996], [0.765, 8.012, 5.936], [6.931, 6.953, 9.89], [1.303, 0.606, 6.425], [10.314, 9.224, 5.325], [7.023, 4.7, 11.365], [5.412, 8.695, 6.219], [7.575, 3.194, 5.466], [3.142, 7.686, 15.342], [4.293, 1.67, 10.835], [3.82, 0.895, 12.08], [6.123, 5.874, 10.788], [9.026, 0.252, 10.377], [9.646, 3.677, 12.232], [4.936, 7.294, 6.962], [2.271, 3.146, 13.162], [0.001, 2.969, 11.025], [6.409, 2.52, 7.769], [6.594, 1.3, 8.83], [6.242, 6.45, 7.409], [3.556, 2.833, 10.04], [8.523, 5.543, 8.388], [2.124, 4.792, 15.678], [10.264, 0.127, 6.209], [8.093, 1.064, 9.311], [0.144, 0.651, 16.656], [2.375, 5.191, 10.146], [3.774, 3.711, 12.875], [5.463, 6.751, 11.973], [9.132, 2.937, 5.873], [0.816, 5.0, 5.797], [6.099, 10.469, 8.02], [2.021, 7.789, 9.975], [6.217, 2.586, 6.144], [9.75, 4.507, 8.262], [3.642, 4.248, 15.868], [9.269, 3.171, 7.477], [0.504, 5.069, 7.395], [4.152, 6.164, 6.085], [0.719, 6.55, 5.232], [4.171, 9.222, 10.434], [3.755, 4.588, 6.316], [2.857, 6.711, 12.294], [2.544, 9.824, 8.39], [3.454, 4.271, 7.88], [0.384, 6.372, 11.491], [7.463, 6.754, 8.402], [1.46, 2.97, 11.786], [9.248, 2.401, 18.201], [3.888, 0.28, 6.396], [4.923, 3.544, 5.817], [3.23, 8.643, 9.303], [9.679, 10.195, 7.672], [8.864, 0.637, 20.076], [2.669, 2.442, 21.815], [10.443, 2.433, 22.01], [4.073, 7.683, 22.306], [2.701, 0.685, 23.766], [7.953, 0.685, 23.767], [7.362, 4.993, 15.624], [6.947, 0.089, 17.288], [10.437, 5.93, 22.014], [7.947, 4.184, 23.781], [6.052, 4.548, 14.203], [5.089, 9.455, 18.724], [6.108, 5.922, 17.119], [3.874, 4.156, 20.224], [9.32, 4.18, 22.306], [2.697, 4.182, 23.776], [0.262, 0.678, 23.825], [1.397, 3.906, 19.536], [2.66, 5.928, 21.818], [9.238, 7.375, 20.194], [7.91, 5.928, 21.82], [2.532, 5.682, 19.746], [7.92, 2.444, 21.82], [10.443, 9.428, 22.007], [6.746, 7.628, 19.264], [8.332, 0.344, 14.298], [1.41, 2.433, 23.398], [7.95, 7.681, 23.771], [0.976, 9.046, 18.878], [5.508, 7.688, 23.835], [4.962, 7.415, 18.157], [10.363, 0.373, 18.594], [1.334, 0.94, 19.776], [9.072, 4.269, 20.161], [4.073, 4.184, 22.305], [6.662, 2.436, 23.402], [5.189, 9.433, 22.014], [3.59, 7.647, 19.938], [4.446, 0.78, 15.766], [8.974, 9.318, 18.19], [0.986, 6.238, 18.64], [2.963, 0.098, 17.79], [6.6, 4.194, 19.247], [0.258, 7.681, 23.83], [7.756, 5.874, 19.658], [5.513, 0.684, 23.828], [9.325, 7.679, 22.303], [5.506, 4.184, 23.834], [7.218, 9.815, 19.162], [4.079, 0.686, 22.302], [2.698, 7.681, 23.773], [6.657, 5.933, 23.406], [5.194, 2.437, 22.013], [7.878, 2.518, 19.718], [5.186, 5.936, 22.019], [2.863, 9.635, 19.541], [2.667, 9.432, 21.817], [5.059, 4.165, 17.807], [10.075, 7.618, 18.501], [8.42, 3.371, 15.19], [1.409, 9.428, 23.398], [6.444, 1.695, 13.186], [7.919, 9.431, 21.818], [2.732, 2.402, 19.758], [0.255, 4.18, 23.832], [9.33, 0.68, 22.3], [6.66, 9.433, 23.4], [3.884, 0.728, 20.253], [3.794, 5.75, 18.213], [1.406, 5.928, 23.402], [3.953, 2.515, 18.148], [4.976, 0.77, 17.657], [7.622, 3.459, 12.92], [2.044, 6.445, 15.532], [2.216, 0.345, 15.705], [6.12, 3.027, 16.574], [8.913, 5.894, 17.951], [8.54, 5.956, 14.427], [0.987, 4.234, 16.647], [4.392, 7.217, 14.442], [10.389, 4.318, 18.276], [3.729, 8.106, 16.794], [1.584, 4.391, 14.093], [4.974, 5.127, 9.879], [10.31, 5.544, 13.289], [6.153, 9.573, 13.181], [4.321, 8.841, 12.537], [8.467, 1.367, 16.091], [4.805, 2.535, 14.585], [6.394, 1.241, 19.394], [4.422, 5.673, 13.228], [2.498, 8.983, 14.612]]}, "structure_after_r2SCAN": {"cell_angstrom": [10.5, 10.5, 29.0], "elements": "O Si O O Si O O O O O O O Si Si O O Si Si O O Si O O O O O O Si Si O Si Si O Si Si Si O Si O O O Si Si O O O O O Si Si O O Si Si O O O O O O Si O O O O Si O O O O Si O O O O Hf O O Hf O O O O O O O Hf O O O O O O Hf O O O O Hf O O O Hf Hf O O Hf Hf O O O O O O O O Hf O Hf O Hf Hf O Hf O Hf O Hf O Hf Hf O Hf O O Hf O Hf Hf O O Hf O Hf Dy O Dy O O O O O Sc O O O Dy O Dy Dy Dy O Sc O", "tags": "11101010001001110000010010011111101100010101111100010010000101001011001012222211221111222121212211221211112221111112122212222121211121212221121111111111111111111111", "positions_angstrom": [[10.21, 3.876, 9.693], [1.843, 6.46, 10.909], [10.027, 1.362, 10.8], [10.174, 3.996, 5.165], [7.3, -0.093, 13.089], [6.128, 1.006, 5.642], [5.758, 1.494, 10.202], [4.032, 7.667, 8.266], [0.287, 7.834, 7.48], [8.171, 8.088, 7.83], [2.188, 1.787, 13.994], [9.475, 1.37, 5.556], [5.433, 10.312, 6.537], [3.549, 4.366, 9.468], [9.564, 9.219, 9.822], [8.031, -0.104, 11.632], [9.619, 8.668, 8.23], [2.504, 10.096, 6.798], [2.319, 4.42, 5.543], [2.261, 8.677, 5.996], [0.765, 8.012, 5.936], [6.898, 6.876, 9.907], [1.303, 0.606, 6.425], [10.314, 9.224, 5.325], [6.924, 4.566, 11.336], [5.412, 8.695, 6.219], [7.575, 3.194, 5.466], [2.666, 7.481, 15.217], [4.31, 1.675, 10.8], [3.981, 0.98, 12.139], [6.07, 5.803, 10.81], [8.974, 0.178, 10.363], [9.611, 3.695, 12.245], [4.936, 7.294, 6.962], [2.135, 3.009, 12.959], [-0.12, 2.944, 11.002], [6.409, 2.52, 7.769], [6.594, 1.3, 8.83], [6.242, 6.45, 7.409], [3.55, 2.778, 9.967], [8.523, 5.543, 8.388], [1.85, 4.533, 15.414], [10.264, 0.127, 6.209], [8.084, 1.022, 9.293], [-0.266, 0.429, 16.382], [2.278, 5.113, 10.08], [3.651, 3.585, 12.745], [5.403, 6.617, 12.052], [9.132, 2.937, 5.873], [0.816, 5.0, 5.797], [6.099, 10.469, 8.02], [2.018, 7.738, 9.927], [6.217, 2.586, 6.144], [9.75, 4.507, 8.262], [3.424, 4.106, 15.484], [9.269, 3.171, 7.477], [0.504, 5.069, 7.395], [4.152, 6.164, 6.085], [0.719, 6.55, 5.232], [4.084, 9.224, 10.484], [3.755, 4.588, 6.316], [2.768, 6.565, 12.246], [2.544, 9.824, 8.39], [3.454, 4.271, 7.88], [0.296, 6.372, 11.328], [7.463, 6.754, 8.402], [1.404, 2.85, 11.555], [8.79, 2.049, 17.865], [3.888, 0.28, 6.396], [4.923, 3.544, 5.817], [3.21, 8.63, 9.294], [9.679, 10.195, 7.672], [8.386, 0.291, 19.721], [2.17, 2.064, 21.434], [9.945, 2.056, 21.629], [3.574, 7.305, 21.924], [2.203, 0.307, 23.385], [7.454, 0.308, 23.385], [7.391, 5.127, 15.544], [6.582, -0.245, 16.946], [9.938, 5.552, 21.633], [7.448, 3.806, 23.4], [5.987, 4.476, 14.174], [4.653, 9.141, 18.286], [5.752, 5.704, 16.822], [3.367, 3.752, 19.906], [8.821, 3.803, 21.924], [2.198, 3.804, 23.394], [-0.236, 0.301, 23.444], [0.947, 3.487, 19.145], [2.162, 5.55, 21.437], [8.803, 6.967, 19.795], [7.412, 5.55, 21.439], [2.107, 5.266, 19.371], [7.421, 2.066, 21.438], [9.945, 9.05, 21.625], [6.256, 7.288, 19.001], [8.402, -0.187, 14.244], [0.912, 2.055, 23.016], [7.451, 7.303, 23.39], [0.558, 8.685, 18.428], [5.01, 7.31, 23.454], [4.503, 7.08, 17.867], [9.898, 0.01, 18.258], [0.88, 0.528, 19.44], [8.605, 3.934, 19.766], [3.574, 3.807, 21.924], [6.163, 2.058, 23.021], [4.691, 9.055, 21.632], [3.169, 7.268, 19.588], [4.024, 0.328, 15.352], [8.528, 8.929, 17.888], [0.511, 5.829, 18.318], [2.522, 0.003, 17.465], [6.185, 3.844, 18.77], [-0.24, 7.304, 23.449], [7.291, 5.529, 19.285], [5.014, 0.307, 23.446], [8.826, 7.301, 21.921], [5.007, 3.806, 23.453], [6.762, 9.478, 18.802], [3.58, 0.308, 21.92], [2.199, 7.303, 23.391], [6.158, 5.556, 23.024], [4.696, 2.059, 21.631], [7.401, 2.174, 19.349], [4.688, 5.558, 21.638], [2.438, 9.286, 19.072], [2.169, 9.054, 21.436], [4.727, 3.837, 17.211], [9.665, 7.264, 18.118], [8.233, 3.387, 15.222], [0.911, 9.051, 23.016], [6.669, 1.474, 13.413], [7.421, 9.054, 21.437], [2.306, 1.991, 19.344], [-0.243, 3.802, 23.45], [8.831, 0.303, 21.919], [6.161, 9.055, 23.018], [3.439, 0.347, 19.882], [3.431, 5.334, 17.885], [0.907, 5.55, 23.02], [3.596, 2.298, 17.787], [4.614, 0.528, 17.232], [7.573, 3.415, 12.951], [1.6, 6.181, 15.242], [1.738, 0.147, 15.39], [5.687, 2.311, 16.257], [8.447, 5.564, 17.481], [8.527, 6.052, 14.321], [0.789, 3.857, 16.375], [4.064, 7.056, 14.513], [9.983, 3.912, 17.896], [2.991, 7.84, 16.765], [1.374, 4.198, 13.835], [4.885, 5.129, 9.906], [10.324, 5.683, 13.203], [6.061, 9.415, 13.119], [4.253, 8.573, 12.531], [7.977, 1.187, 15.798], [4.604, 2.029, 14.194], [5.928, 0.895, 19.044], [4.341, 5.462, 13.325], [2.03, 8.721, 14.415]]}, "notes_on_the_results": {"known_limit": "Where our DFT code holds a lanthanide's 4f shell in the core, it uses pslibrary's PAW files with an added f projector. That projector was set by agreement with VASP, so a repeat in VASP isn't wholly independent. "}, "run_times": ["melt and quench of 2 cells with the learned potential PET-MAD, 64 runs (164 atoms): 2,870 to 5,125 s each on 4 vCPUs (AMD EPYC).", "r²SCAN relaxation in our DFT code, 128 runs (164 atoms): 122 to 1,159 s each on 16 vCPUs (AMD EPYC, Intel Xeon).", "HSE06 single point in our DFT code, 4 runs (164 atoms): 461 to 818 s each on 16 vCPUs (AMD EPYC, Intel Xeon)."]}